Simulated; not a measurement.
{"formula": "Sc5Ru6Al", "space_group": "Immm", "property": "electric field gradients and quadrupole couplings", "method": {"name": "r²SCAN", "program": "dft", "known_error": "In our tests on 74 crystals, 83 quadrupole couplings of various elements lay typically 10% from the measured ones, and within 25% four times in five, though small ones can be far off."}, "notes": ["The gradients are for atoms at rest. Vzz is the tensor's principal value of largest size. A coupling is the size of eQVzz/h, for the isotope's tabulated quadrupole moment Q (Stone, IAEA, INDC(NDS)-0833, 2021). A site's number counts its element's sites in the structure's order."], "caution": "Some of these results are doubtful; see the notes after them.", "structure": {"cell": {"a": 4.46, "b": 6.325, "c": 13.412}, "sites": [["Sc", "2a", 0, 0, 0], ["Sc", "4i", 0, 0, 0.3381], ["Sc", "4j", 0.5, 0, 0.1678], ["Ru", "4h", 0, 0.2437, 0.5], ["Ru", "8l", 0, 0.2535, 0.1631], ["Al", "2d", 0.5, 0, 0.5]], "relaxed_in": "r²SCAN", "starting_structure": "a calculated one from the Alexandria database"}, "values": {"sites": {"Sc1": {"Vzz_1e21_V_per_m2": -1.04, "asymmetry": 0.93, "isotope": "45Sc", "quadrupole_coupling_size_MHz": 5.52, "highest_NQR_line_MHz": 1.07}, "Sc2": {"Vzz_1e21_V_per_m2": -0.62, "asymmetry": 0.62, "isotope": "45Sc", "quadrupole_coupling_size_MHz": 3.32, "highest_NQR_line_MHz": 0.682}, "Sc3": {"Vzz_1e21_V_per_m2": -0.03}, "Ru1": {"Vzz_1e21_V_per_m2": -3.98, "asymmetry": 0.76, "isotope": "101Ru", "quadrupole_coupling_size_MHz": 44.3, "highest_NQR_line_MHz": 12.2}, "Ru2": {"Vzz_1e21_V_per_m2": -4.95, "asymmetry": 0.08, "isotope": "101Ru", "quadrupole_coupling_size_MHz": 55.1, "highest_NQR_line_MHz": 16.5}, "Al": {"Vzz_1e21_V_per_m2": -0.34, "asymmetry": 0.54, "Vzz_axis": "along c", "isotope": "27Al", "quadrupole_coupling_size_MHz": 1.2, "highest_NQR_line_MHz": 0.343}}}, "ground_state": {"method": "r²SCAN", "program": "dft", "energy_above_hull_meV_per_atom": 9, "magnetic_order": "none"}, "notes_on_the_results": {"notes": ["By Löwdin's projections, Al's p orbital along the axis of Vzz holds 0.79 electrons, and the two across it 0.77 each on average. These counts move charge from anions to cations, so they compare only between sites with like neighbours, and to about 0.03 electron. In our tests an imbalance of under 0.2 electron followed the gradient poorly.", "At Sc1, Sc2, Sc3, Ru1 and Ru2, a coarser mesh of k-points may change the gradient by up to a quarter, or by 0.04 × 10²¹ V/m² where it is small.", "At Sc3 the asymmetry comes out as 0.78, and 45Sc's coupling and highest NQR line as 0.17 and 0.034 MHz. Only Vzz is given as a value, and it shows only that the gradient is near zero, since in a metal so small a one may be mostly the k-mesh's noise.", "Where the asymmetry is near 1, Vzz's sign and axis say little."]}, "run_times": {"this_property": ["r²SCAN single point with electric field gradients, 2 runs (12 atoms): 9 s (480 k-points) and 17 s (960 k-points) on 16 vCPUs (AMD EPYC).", "r²SCAN single point (12 atoms, 480 k-points): 13 s on 16 vCPUs (AMD EPYC).", "Together these used 10 vCPU-minutes."]}}